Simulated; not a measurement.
{"material": "amorphous Ge₃₆Se₃₂Te₃₂", "family": "selector and phase-change alloys", "design": {"base": "Ge", "second": "Te", "second_percent": 32, "third": "Se", "third_percent": 32, "fourth": null, "fourth_percent": 0}, "nominal_atomic_percent": {"Ge": 36.0, "Se": 32.0, "Te": 32.0}, "method": "One cell of this glass, which learned potentials quenched from the melt and DFT then relaxed. One cell's values scatter about the glass's. The melts were cooled under a load, which was chosen to bring six trial glasses near their measured densities. So fast a quench leaves more disorder than a real glass has, and the composition may really crystallise or unmix. VASP then calculated the cells in r²SCAN+rVV10 at one k-point, without spin. A cell counts as relaxed if no force is over 0.15 eV/Å. A learned potential proposes how the ions follow a strain or a field, and directions in which it slides are pinned. That can leave one cell's modulus a fifth too high. The moduli are Voigt's averages, an upper bound. Neighbours are counted within 0.4 Å of the sum of their covalent radii but not across four-membered rings, and their means are over the atoms. The mean bond length averages each kind of bond's median. The formation energy is from the elements' crystals and molecules, whose runs had their own cutoff and k-meshes, with no correction. The electrons' responses are plain r²SCAN's. The spectrum is of independent electrons on a finer mesh, with the empty bands raised by HSE06's shift. Tauc's line is fitted where α is 100,000 to 400,000 per cm. The index is at 1550 nm, from that spectrum alone. The index leaves out the defects' absorption, below the Tauc gap or under 0.25 eV in r²SCAN. A nearly gapless cell's index can be a fifth from the others'.", "check_against_measurements": {"summary": "Against measurements on chalcogenide films and glasses, this method's mean error, and its root-mean-square error in a change, were: density 3% low and 4% (32 cases, and 1 with no value); Young's modulus 14% low and 20% (32 cases); index 7% high and 11% (18 cases); dielectric constant κ 4% high and 24% (8 cases, and 2 with no value); Tauc gap 22% low and 29% (27 cases). Over amorphous materials of all sorts, they were 1% high and 2% for 50 bond lengths, and 1% high and 13% for 53 coordination numbers. Between like materials the Tauc gap did no better than predicting no change. There were too few cases to judge dielectric constant κ. No formation energy or thermal conductivity was compared.", "properties": {"density": {"bar": "met", "least_change_taken_as_resolved": "10%"}, "Young's modulus": {"bar": "missed, with an error in a change of 20%, against a bar of 13% and 44% for predicting no change", "least_change_taken_as_resolved": "22%"}, "refractive index": {"bar": "missed, with an error in a change of 11%, against a bar of 3.5% and 22% for predicting no change", "least_change_taken_as_resolved": "13%"}, "mean bond length": {"bar": "missed, with an error in a change of 2.7% among films, against a bar of 2% and 22% for predicting no change", "least_change_taken_as_resolved": "4%"}, "mean coordination number": {"bar": "missed, with an error in a change of 13% (15% among films), against a bar of 10% and 69% for predicting no change", "least_change_taken_as_resolved": "17%"}}, "failed": {"Tauc gap, between like materials": "an error in a change of 29%, against a bar of 9% and 24% for predicting no change"}}, "atoms_in_the_cell": {"Ge": 36, "Se": 32, "Te": 32}, "density_g_per_cm3": 4.809, "youngs_modulus_gpa": 20.271, "mean_coordination": 2.76, "mean_bond_length_angstrom": 2.527, "formation_energy_ev_per_atom": -0.062, "static_dielectric_constant": 14.352, "refractive_index": 3.349, "tauc_gap_ev": 0.862, "bulk_modulus_gpa": 14.998, "shear_modulus_gpa": 7.951, "electronic_dielectric_constant": 10.169, "hse06_gap_between_levels_at_gamma_ev": 0.936, "failures": [], "structure_from_the_learned_potential": {"cubic_cell_side_angstrom": 14.635, "positions_angstrom": {"Ge": [[7.304, 14.581, 13.359], [0.135, 9.607, 5.82], [14.165, 6.614, 7.881], [10.197, 11.796, 12.7], [1.323, 9.099, 13.203], [7.317, 5.405, 5.019], [10.727, 11.646, 2.063], [6.673, 11.999, 2.428], [1.143, 14.347, 4.195], [13.554, 6.425, 4.098], [4.561, 5.864, 1.796], [4.957, 6.327, 10.988], [7.481, 8.639, 6.703], [4.054, 2.934, 12.468], [3.609, 14.513, 3.71], [11.077, 6.864, 10.414], [5.316, 3.187, 0.028], [10.25, 8.489, 14.348], [11.971, 1.158, 13.64], [2.393, 12.691, 12.27], [2.752, 4.713, 8.561], [3.536, 7.988, 13.353], [12.053, 4.43, 13.156], [7.341, 0.002, 9.704], [7.93, 5.525, 9.049], [6.785, 11.968, 8.149], [0.831, 12.667, 6.044], [2.241, 2.451, 5.826], [11.606, 4.195, 1.574], [13.361, 12.672, 10.405], [1.804, 1.364, 7.963], [1.159, 8.529, 2.022], [9.606, 2.597, 4.23], [8.592, 2.25, 7.034], [1.348, 0.317, 11.375], [6.2, 12.272, 13.383]], "Se": [[1.942, 10.836, 4.923], [4.348, 1.693, 5.075], [13.592, 3.947, 0.291], [4.97, 12.091, 0.765], [4.266, 6.536, 8.726], [6.867, 4.128, 7.202], [7.586, 7.883, 8.98], [9.179, 1.428, 9.165], [6.274, 1.126, 11.546], [0.119, 7.658, 14.579], [13.664, 11.362, 6.994], [6.102, 14.242, 7.735], [8.899, 7.108, 5.545], [8.088, 4.115, 3.187], [11.31, 2.075, 2.672], [10.19, 4.863, 9.4], [2.495, 4.756, 6.212], [5.159, 9.026, 6.197], [11.496, 6.153, 2.875], [0.263, 9.096, 11.1], [10.06, 4.644, 14.445], [12.805, 6.364, 11.998], [8.276, 0.818, 5.161], [13.148, 8.787, 4.289], [1.293, 8.034, 7.139], [4.643, 12.028, 11.573], [7.942, 12.402, 10.217], [0.435, 1.976, 4.394], [10.438, 3.494, 6.266], [5.387, 8.463, 11.935], [11.898, 2.629, 11.675], [6.81, 4.814, 11.025]], "Te": [[9.842, 14.402, 12.433], [12.213, 8.24, 8.495], [6.529, 5.518, 0.15], [9.421, 8.326, 11.762], [9.904, 9.527, 3.325], [3.064, 0.454, 1.223], [3.005, 5.49, 12.548], [3.939, 8.417, 1.263], [8.559, 10.998, 6.493], [4.769, 10.331, 8.401], [12.497, 12.67, 3.632], [11.944, 10.838, 14.463], [7.188, 1.497, 0.791], [14.143, 1.998, 9.103], [14.624, 13.691, 2.006], [5.06, 6.404, 4.381], [2.486, 13.501, 7.919], [1.583, 11.344, 14.392], [1.699, 2.071, 13.298], [7.251, 9.436, 2.579], [3.718, 2.415, 9.368], [13.791, 13.926, 12.681], [8.241, 10.528, 13.985], [0.533, 5.248, 9.867], [8.838, 13.455, 2.079], [13.344, 4.898, 6.163], [1.142, 11.31, 10.143], [5.232, 12.604, 4.517], [1.194, 6.01, 3.024], [3.371, 3.403, 1.784], [11.449, 10.866, 10.571], [12.874, 14.289, 8.419]]}}, "structure_relaxed_by_dft": {"cubic_cell_side_angstrom": 14.714, "positions_angstrom": {"Ge": [[7.327, 14.467, 13.402], [0.186, 9.567, 5.958], [14.186, 6.508, 7.926], [9.962, 11.72, 12.643], [1.271, 9.28, 13.295], [7.361, 5.573, 5.113], [10.848, 11.76, 1.942], [6.7, 12.082, 2.212], [1.172, 14.343, 4.092], [13.703, 6.442, 4.133], [4.551, 5.837, 1.768], [4.883, 6.411, 11.096], [7.489, 8.744, 6.873], [4.049, 3.085, 12.443], [3.631, 14.503, 3.507], [11.114, 6.901, 10.647], [5.248, 3.096, 14.698], [10.67, 8.358, 14.468], [11.959, 1.121, 13.615], [2.416, 12.827, 12.267], [2.786, 4.623, 8.609], [3.48, 8.18, 13.418], [12.225, 4.441, 13.31], [7.253, 0.183, 9.789], [7.937, 5.651, 9.228], [6.788, 12.19, 8.193], [0.786, 12.673, 5.961], [2.361, 2.38, 5.785], [11.741, 4.232, 1.658], [13.397, 12.816, 10.369], [1.842, 1.31, 7.894], [1.203, 8.688, 1.965], [9.762, 2.824, 4.431], [8.677, 2.486, 7.202], [1.323, 0.336, 11.307], [6.5, 11.906, 13.17]], "Se": [[1.947, 10.787, 4.942], [4.405, 1.556, 4.925], [13.739, 3.974, 0.398], [5.119, 12.06, 0.51], [4.252, 6.491, 8.8], [6.908, 4.302, 7.317], [7.61, 8.011, 9.162], [9.107, 1.641, 9.347], [6.256, 1.193, 11.691], [0.157, 7.725, 14.644], [13.737, 11.371, 6.996], [6.076, 14.47, 7.768], [8.942, 7.256, 5.691], [8.208, 4.273, 3.331], [11.427, 2.176, 2.867], [10.106, 4.854, 9.881], [2.752, 4.67, 6.24], [5.175, 9.122, 6.386], [11.65, 6.24, 2.883], [0.224, 9.238, 11.184], [10.195, 4.573, 14.578], [12.891, 6.425, 12.169], [8.392, 1.053, 5.339], [13.125, 8.698, 4.653], [1.259, 7.992, 7.342], [4.612, 12.195, 11.537], [8.048, 12.693, 10.169], [0.492, 1.904, 4.418], [10.574, 3.704, 6.503], [5.251, 8.627, 11.889], [12.217, 2.721, 11.751], [6.792, 4.947, 11.177]], "Te": [[9.91, 14.489, 12.393], [12.23, 8.113, 8.602], [6.535, 5.38, 0.169], [9.518, 8.53, 11.975], [10.161, 9.728, 3.436], [2.872, 0.495, 1.059], [2.964, 5.645, 12.699], [3.993, 8.481, 1.28], [8.528, 11.122, 6.557], [4.869, 10.46, 8.583], [12.553, 12.755, 3.588], [11.933, 10.966, 14.414], [7.081, 1.368, 0.767], [14.212, 1.961, 8.918], [14.514, 13.991, 1.921], [5.147, 6.568, 4.334], [2.456, 13.511, 7.824], [1.515, 11.54, 14.444], [1.664, 2.121, 13.21], [7.527, 9.506, 2.677], [3.712, 2.31, 9.423], [13.819, 14.039, 12.636], [7.967, 8.834, 14.693], [0.518, 5.112, 9.876], [8.864, 13.464, 1.725], [13.656, 4.759, 6.089], [1.094, 11.427, 10.154], [5.31, 12.639, 4.351], [1.319, 6.248, 3.15], [3.25, 3.379, 1.718], [11.534, 11.083, 10.529], [12.888, 14.333, 8.307]]}}, "run_times": ["melt and quench on a learned NEP in LAMMPS, and an anneal on PET-MAD-S 1.6, 6 runs (100 atoms): 980 to 1,130 s each on 4 vCPUs (AMD EPYC).", "r²SCAN+rVV10 relaxation in VASP, 6 runs (100 atoms): 590 to 2,895 s each on 16 vCPUs (AMD EPYC).", "r²SCAN response to a field in VASP, 4 runs (100 atoms): 1,238 to 2,182 s each on 16 vCPUs (AMD EPYC, Intel Xeon).", "r²SCAN+rVV10 force constants in VASP, 4 runs (100 atoms): 425 to 719 s each on 16 vCPUs (AMD EPYC, Intel Xeon).", "r²SCAN+rVV10 elastic constants in VASP, 6 runs (100 atoms): 661 to 1,434 s each on 16 vCPUs (AMD EPYC, Intel Xeon).", "HSE06 levels in VASP, 4 runs (100 atoms): 146 to 320 s each on 16 vCPUs (AMD EPYC).", "r²SCAN optical spectrum in VASP, 4 runs (100 atoms): 413 to 926 s each on 16 vCPUs (AMD EPYC)."]}